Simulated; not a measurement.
{"step": "AlH(CH3)2I* → Al(CH3)2I* + H*", "face": "γ-TiAl(110)", "about": "Part of a network of reactions for the thermal atomic layer deposition of TiAl on itself. The slab was cut from the crystal at rev-vdW-DF2's lattice (a = 2.808, c = 4.064 Å), and is 8.4 Å thick, with its lowest 57% of atoms held and Al outermost. Its indices are those of the usual four-atom cell, whose a is √2 times that one. In rev-vdW-DF2 it had the lowest surface energy, by only 1 to 3%, of 8 endings of 5 low-index faces that aren't polar, each in its smallest cell, at chemical potentials midway between those of the film's equilibria with its two neighbouring solids. In rev-vdW-DF2's tests of this slab with Cl, CO and an adatom, a finer k-mesh than the energies' moved an energy of adsorption by up to 0.02 eV (1.3%), a wider cell (where the site was the same) by 0.02 eV (1.4%), and more held layers by 0.09 eV (6.0%), where the percentages are of those energies' mean size. The film is taken to be this form of the crystal, though it may grow in another, or be amorphous. The clean slab has no moment in rev-vdW-DF2, but r²SCAN+rVV10 has a magnetic state that is 5 meV an atom lower, which isn't used.", "method": "Plane-wave PAW DFT in our DFT code. rev-vdW-DF2 made the structures and vibrations, from starts that learned potentials proposed, and r²SCAN+rVV10, optB88-vdW and RPBE are single points on those structures. optB88-vdW is close kin to rev-vdW-DF2, so their agreement shows little, and RPBE has no dispersion, so it binds large fragments too weakly. A star marks what is adsorbed. Each fragment is alone in its cell on a clean face, where a film that grows is crowded and rough. Energies are electronic, with no zero-point energy unless they say so. The slab is Al48Ti36, with its lowest 48 atoms held, in a cell of 1.37 nm² by 25 Å, with a dipole correction. Its k-mesh is 2×2 shifted for structures and 3×3 for energies, which are extrapolated from a Gaussian smearing of 0.2 eV. Each energy had a search for lower electronic states. rev-vdW-DF2's also tested for a magnet, and the other methods have spin only where it found one. Wavenumbers are with the slab held still, so by the reduced mass the stretch of a bond to one of its atoms is too low, by up to about half where that atom is much the lighter. Reactants and products are each at their lowest found, and apart, from runs that aren't among those timed here. Atoms count as bonded within 1.22 times the sum of their covalent radii plus 0.1 Å, and hollows of different stacking aren't told apart.", "search": "The learned potential PET-MAD began 18 scans and 40 guesses with the bonds half made, and refined the lowest, which it also tried at 24 other places. Another learned potential climbed from 32 copies of the lowest tops. DFT tried 2 of the lowest paths, and a lower one may exist. Moves between sites and conformers are taken to be faster than the step. One calculator jumped between all these structures, which is the likely cause of any warning on its trajectory's energy.", "known_errors": ["Against 15 barriers of small molecules on Ru, Rh, Ir and NiAl, derived from measurements (three are those of functionals that match molecular beams, one of them RPBE), the mean absolute error was 0.41 eV (46% of the mean size) in rev-vdW-DF2, 0.50 (55%) in r²SCAN+rVV10, 0.35 (39%) in optB88-vdW and 0.16 (18%) in RPBE. On average rev-vdW-DF2 put the 7 from the gas 0.56 eV (77%) too low, the 5 splittings on the surface 0.29 eV (31%) too low and the 3 recombinations 0.28 eV (22%) too high. In rev-vdW-DF2, 29 differences between them of over 0.2 eV (0.87 on average) were 58% off, and 86% had the right sign. So rev-vdW-DF2 missed our pass mark (0.2 eV and 25%, with differences under 50% off and 85% right in sign). RPBE met it. Trends between faces are barely tested. No measured case had a halogen, a precursor or a large ligand, or was on Mo or a silicide.", "In all 26 whole reactions that were checked against tabulated enthalpies (of metal halides, carbonyls and RuO₄), all four methods put the way from the gaseous precursor to the film too far uphill, by a mean 1.6 to 1.9 eV a molecule (47% to 57% of the mean size). Their spread doesn't show this error, and how it's shared among the steps is unknown.", "A random 162 steps were searched again on PET-MAD alone, about three times as hard and from another seed. In rev-vdW-DF2 its top was over 0.1 eV lower (about 14% of a typical barrier) in 24, and that much higher in 11. Only 10 of the lower ones were converged saddles that lead to the products, and those were at most 0.5 eV lower.", "As a test of the program alone, VASP made r²SCAN+rVV10 single points on the same structures for 1099 steps of smaller fragments without spin. Its barriers differed from our DFT code's by a mean 0.004 eV (0.6% of their mean size), and by at most 0.03."], "outcome": "The top is a saddle that was converged on DFT's forces, with a negative curvature along its mode. DFT relaxations from its two sides gave the structures before and after it. Those could stop at 0.05 eV/Å, so either may be a shelf and no true minimum.", "top_above_the_reactants_eV": {"rev-vdW-DF2": 0.01, "r²SCAN+rVV10": 0.0, "optB88-vdW": 0.01, "RPBE": 0.0, "range": "0.01 eV, of values near zero (0.01 eV without RPBE)"}, "rates": {"about": "By transition-state theory, at kT/h over the highest in free energy of the top and the two sides, with no tunnelling, diffusion or count of equivalent paths. Where two fragments meet, a constant is per site, and is to be multiplied by both coverages. The adsorbate's atoms vibrate harmonically on a rigid slab, with imaginary modes and those under 50 cm⁻¹ raised to that, which understates the entropy of what is loosely bound.", "°C": [200, 300, 400], "forward": {"rev-vdW-DF2_zero_point_change_to_the_top_eV": -0.04, "rev-vdW-DF2_prefactor_over_the_top_at_300_°C_per_s": "7.9e+12", "log10_rate_constant_per_s": {"rev-vdW-DF2": [13.0, 13.1, 13.1], "r²SCAN+rVV10": [13.0, 13.1, 13.1], "optB88-vdW": [13.0, 13.1, 13.1], "RPBE": [13.0, 13.1, 13.1], "range": [0.0, 0.0, 0.0], "range_without_RPBE": [0.0, 0.0, 0.0]}}}, "in_rev-vdW-DF2": {"apart": {"AlH(CH3)2I*": "Al to 2 Al and 2 Ti; C to 1 Al; H to 1 Al and 1 Ti; I to 2 Al and 2 Ti", "H*": "H to 1 Al and 2 Ti"}, "along_the_path": {"before": {"eV_against_the_top_on_the_structures_mesh": 0.0, "parting_Al1–H10_Å": 1.9, "bonded": "Al to 2 Al and 2 Ti; C to 1 Al; H to 1 Al and 1 Ti; I to 2 Al and 2 Ti"}, "top": {"eV_against_the_top_on_the_structures_mesh": 0.0, "parting_Al1–H10_Å": 2.02, "bonded": "Al to 2 Al and 2 Ti; C to 1 Al; H to 1 Al and 1 Ti; I to 2 Al and 2 Ti"}, "after": {"eV_against_the_top_on_the_structures_mesh": -0.19, "parting_Al1–H10_Å": 2.85, "bonded": "Al to 2 Al and 2 Ti; C to 1 Al; H to 1 Al and 2 Ti; I to 2 Al and 2 Ti"}}, "at_the_top": {"bonds_to_the_slab_Å": {"Al1–Al(s)": [2.57, 2.82], "Al1–Ti(s)": [2.7, 3.06], "C2–Al(s)": [2.17], "H10–Ti(s)": [1.9], "H10–Al(s)": [1.91], "I11–Al(s)": [2.85, 2.9], "I11–Ti(s)": [3.19, 3.27]}, "own_bonds_Å": {"Al1–C2": 2.26, "Al1–C6": 1.98, "Al1–H10": 2.02, "Al1–I11": 3.26}, "bader_charge_e": -1.83, "bader_charges_e": {"Al1": 1.2, "C2": -0.88, "C6": -0.7, "I11": -0.68}, "work_function_eV": {"clean": 4.29, "with_it": 4.03}, "d_band_centre_of_the_bonded_atoms_when_clean_eV": 1.13, "largest_move_of_a_slab_atom_Å": 0.44, "wavenumbers_cm-1": "162i 45 51 71 87 104 121 128 164 183 216 229 270 377 544 610 626 636 672 726 1178 1193 1207 1379 1385 1393 1403 2901 2916 2953 2986 2995 3007", "structure_Å": "Al1 0.00 0.00 1.38; C2 2.04 -0.18 2.34; H3 1.87 0.79 2.83; H4 1.73 -0.98 3.04; H5 3.14 -0.26 2.27; C6 -0.97 0.30 3.08; H7 -0.50 -0.22 3.93; H8 -0.97 1.38 3.30; H9 -2.02 -0.02 3.02; H10 0.29 1.79 0.48; I11 -0.12 -3.23 1.74; Ti(s) -0.09 0.91 -1.16; Ti(s) -0.10 -1.79 -1.10; Al(s) 2.23 -0.47 0.20; Al(s) -2.40 -0.41 -0.05; Al(s) 2.04 2.37 -0.04; Ti(s) -0.18 -4.63 -1.22; Al(s) 2.15 -3.31 0.03; Al(s) -2.44 -3.20 0.00"}}, "notes": ["Al(CH3)2I* has no energy, as it relaxed to Al(CH3)* + CH3* + I*."], "run_times": ["a search for a fragment's poses with the learned potential PET-MAD (95 atoms): 1,141 s on 16 vCPUs (AMD EPYC).", "a search for a step's saddles with the learned potential PET-MAD (95 atoms): 1,540 s on 16 vCPUs (AMD EPYC).", "rev-vdW-DF2 search for a saddle and its ends in our DFT code, with the learned potential PET-MAD choosing the steps, 2 runs (95 atoms): 483 to 2,687 s each on 16 vCPUs (AMD EPYC, Intel Xeon).", "rev-vdW-DF2 relaxation of a slab in our DFT code (84 atoms): 24 s on 16 vCPUs (AMD EPYC).", "rev-vdW-DF2 single point on a slab in our DFT code, with a search for lower electronic states, 3 runs (84 to 95 atoms): 22 to 465 s each on 16 vCPUs (AMD EPYC).", "r²SCAN+rVV10 single point on a slab in our DFT code, with a search for lower electronic states, 2 runs (84 to 95 atoms): 85 to 156 s each on 16 vCPUs (AMD EPYC).", "optB88-vdW single point on a slab in our DFT code, with a search for lower electronic states, 2 runs (84 to 95 atoms): 35 to 49 s each on 16 vCPUs (AMD EPYC).", "RPBE single point on a slab in our DFT code, with a search for lower electronic states, 2 runs (84 to 95 atoms): 26 to 100 s each on 16 vCPUs (AMD EPYC, Intel Xeon).", "searches for saddles and their ends with a learned potential, and not DFT (95 atoms): 28 s on one shared H100.", "rev-vdW-DF2 force constants of an adsorbate by finite differences in our DFT code, 2 runs (95 atoms): 554 to 2,009 s each on 16 vCPUs (AMD EPYC, Intel Xeon)."]}